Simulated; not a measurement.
{"formula": "Sc2V2O7", "space_group": "C2/m", "property": "Bader charges", "method": {"name": "r²SCAN+U (U = 1 eV on V), with Bader's analysis of the density", "program": "our DFT code", "known_error": "In our tests on over 100 crystals, our DFT code's and VASP's mean charges of an element differed by 0.01 e in the median, and by about 0.3 e at most, in perchlorates, where our DFT code's match a calculation with all the electrons."}, "notes": ["Sites are numbered by element in the order of the structure's list, and are given only where an element's atoms differ by 0.05 e or more.", "A Bader charge is not an oxidation state: in a salt it's usually smaller, and in an alloy it also counts how the atoms share the space.", "Our own script averages the atoms' charges, and gives any maximum of the density on a bond between two like atoms of a non-metal or metalloid to those atoms.", "The remaining notes are on the crystal's structure and ground state.", "r²SCAN+U can choose the wrong magnetic order, or give one to a crystal that really has none.", "A U can give moments to a compound with one d electron that really has none, as it does the metal SrVO₃, and VO₂, whose ions really pair."], "caution": "The crystal's structure or ground state is in some doubt; see the notes after the results.", "values": {"mean_charges_e": {"Sc": 2.13, "V": 2.16, "O": -1.23}, "charges_of_unlike_sites_e": {"O1": -1.02, "O2": -1.3, "O3": -1.24}, "mean_basin_volumes_Å3": {"Sc": 8.8, "V": 7.7, "O": 15.3}}, "structure": {"cell": {"a": 6.251, "b": 8.918, "c": 5.099, "beta": 99.93}, "sites": [["Sc", "4g", 0, 0.3134, 0], ["V", "4i", 0.2525, 0, 0.3956], ["O", "2c", 0, 0, 0.5], ["O", "4i", 0.4285, 0, 0.7293], ["O", "8j", 0.2264, 0.1702, 0.2018]], "relaxed_in": "r²SCAN+U (U = 1 eV on V)", "starting_structure": "a calculated one from the Materials Project"}, "ground_state": {"method": "r²SCAN+U", "program": "our DFT code", "energy_above_hull_meV_per_atom": 18, "magnetic_order": "ferromagnetic", "kind_of_order_is_decided_in_this_method": false}, "notes_on_the_results": {"notes": ["The remaining notes are on the crystal's structure and ground state.", "Learned potentials relaxed some other structures of this formula and put them higher, and DFT didn't calculate them, so one may still be lower.", "The magnetic order is undecided, since the lowest states are too close to rank with confidence."]}, "run_times": {"this_property": ["Our DFT code, r²SCAN+U single point with Bader charges (11 atoms, 288 k-points, spin-polarised): 38 s on 16 vCPUs (Intel Xeon)."]}}